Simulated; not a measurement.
{"formula": "PdSi64", "space_group": "P-43m", "property": "spin–orbit splittings at the band edges", "method": {"name": "r²SCAN with spin–orbit coupling", "program": "dft", "known_error": "In our tests on 11 semiconductors with no atom heavier than tellurium, r²SCAN's split-off energies were typically 5% under the measured ones (in Carrier and Wei, arXiv:cond-mat/0403409), while its gaps are usually too narrow, and its spin splittings have had only one test against measurement (Sakano et al., arXiv:1205.3005)."}, "notes": ["The bands, and so the gap, were made self-consistent with spin–orbit coupling, with no atom moved.", "But for a few atoms, the crystal's cell is nearly 32 copies of a smaller one. The smaller cell's bands and phonon branches are folded into this one's zone, so a gap may be direct, or a state or mode lie at Γ, only by that folding.", "The remaining notes are on the crystal's structure and ground state.", "In an intermetallic compound, boride, carbide or silicide of a transition metal, the gap in r²SCAN can be too wide as well as too narrow."], "values": {"r²SCAN_gap_without_the_coupling_eV": 0.73, "r²SCAN_gap_with_the_coupling_eV": 0.71, "valence_top_at": "Γ", "conduction_bottom_at": "Γ", "valence_split_off_energy_eV": 0.041, "valence_spin_splitting_meV": 0, "conduction_spin_splitting_meV": 0, "conduction_spin_splitting_coefficient_α_eV_Å": "under 0.05"}, "structure": {"cell": {"a": 10.911}, "sites": [["Pd", "1a", 0, 0, 0], ["Si", "4e", 0.1301, 0.1301, 0.1301], ["Si", "4e", 0.2533, 0.2533, 0.2533], ["Si", "4e", 0.625, 0.625, 0.625], ["Si", "4e", 0.7499, 0.7499, 0.7499], ["Si", "6f", 0.2519, 0, 0], ["Si", "6g", 0.2501, 0.5, 0.5], ["Si", "12h", 0.2499, 0.5, 0], ["Si", "12i", 0.1253, 0.1253, 0.6248], ["Si", "12i", 0.3758, 0.3758, 0.1246]], "relaxed_in": "r²SCAN", "starting_structure": "a calculated one from the Open Quantum Materials Database"}, "ground_state": {"method": "r²SCAN", "program": "dft", "energy_above_hull_meV_per_atom": 27, "magnetic_order": "none"}, "notes_on_the_results": {"notes": ["Without the coupling, the valence edge at Γ is a threefold level. With it, the edge there is fourfold, counting spins, and a twofold level lies 41 meV lower, which is the split-off energy.", "Without the coupling, the conduction edge isn't a threefold level that lies clear of the other bands, so it gets no split-off energy.", "Spins at the valence edge: the band's two branches lie within 1 meV of each other. At Γ the level is fourfold, or nearly, so no one linear coefficient describes it.", "Spins at the conduction edge: the band's two branches lie within 1 meV of each other. Near Γ they have no splitting that is linear in k, or one with a coefficient under 0.05 eV Å."]}, "run_times": {"this_property": ["r²SCAN+SOC single point with band energies (65 atoms, 3×3×3 k-mesh, with a search for the band edges over many further k-points): 4.2 min on 16 vCPUs (AMD EPYC)."]}}